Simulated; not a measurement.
{"formula": "Mg3CrBr8", "space_group": "C2/m", "property": "altermagnetism and spin splitting", "method": {"name": "r²SCAN+U+rVV10 (U = 1 eV on Cr)", "program": "dft", "known_error": "Its classing of a given order agreed with a second analysis for all 137 antiferromagnets in our tests, so it is as sure as the calculated order and structure."}, "notes": ["These values belong to the calculated collinear order, which may well not be the real one, and another order would have others.", "In the calculated order, spins are opposed in half of the Cr–Cr pairs at 7.62 Å and in half at 7.64 Å. The real crystal's pattern can be another.", "The remaining notes are on the crystal's structure and ground state.", "In our tests on five chlorides and bromides, the gap in r²SCAN with a U was up to 1.5 eV too narrow.", "r²SCAN+U+rVV10 can choose the wrong magnetic order, or give one to a crystal that really has none."], "caution": "The crystal's structure or ground state is in some doubt; see the notes after the results.", "values": {"is_altermagnet": false, "largest_spin_moment_within_a_sphere_μB": 3.57}, "structure": {"cell": {"a": 13.134, "b": 7.727, "c": 7.71, "beta": 125.71}, "sites": [["Mg", "2a", 0, 0, 0], ["Mg", "4e", 0.25, 0.25, 0], ["Cr", "2b", 0, 0.5, 0], ["Br", "4i", 0.2499, 0, 0.2395], ["Br", "4i", 0.2606, 0, 0.7653], ["Br", "8j", 0.0028, 0.2445, 0.7582]], "relaxed_in": "r²SCAN+U+rVV10 (U = 1 eV on Cr)", "starting_structure": "a calculated one from the Alexandria database"}, "ground_state": {"method": "r²SCAN+U+rVV10", "program": "dft", "energy_above_hull_meV_per_atom": 10, "magnetic_order": "antiferromagnetic", "kind_of_order_is_decided_in_this_method": false}, "notes_on_the_results": {"notes": ["It isn't an altermagnet, since a translation takes one spin's atoms to the other's, which makes the two spins' bands the same at every k-point. None of the orders that were searched is one.", "The remaining notes are on the crystal's structure and ground state.", "The magnetic order is undecided, since the lowest states are too close to rank with confidence.", "The gap depends on the order: in r²SCAN+U+rVV10 and on the same k-points, another state, with a net moment of 4.0 μB per formula unit, has a gap that is 0.42 eV narrower."]}}